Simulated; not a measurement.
{"formula": "Sr2SnI6", "space_group": "C2/m", "property": "relaxed structure and formation energy", "method": {"name": "r²SCAN+rVV10", "program": "our DFT code", "known_error": "On layered crystals in our tests, it missed measured formation enthalpies by 0.08 eV per atom and volumes by 1.9% on average. Its competing phases and elements may have used any of our builds. Put on one zero, their energies agreed within 0.13 meV per atom in nine of ten, but about one magnetic run in fifty ended in another state."}, "notes": ["A learned potential took the relaxation's first steps, and DFT finished it. No distortion of lower symmetry was looked for, except any that an order of spins or orbitals brings, so the crystal may be unstable against one.", "The values with spin–orbit coupling rest on a further run, with no atom moved. All the others leave it out. In our tests on six compounds, our DFT code and VASP differed by 0.01 eV per atom on average in the coupling's effect on the formation energy.", "The hull is built from a list of measured and predicted phases of these elements, in the same method. Most of those were relaxed by a learned potential and then loosely by DFT, which in a few left the potential's cell as it was.", "A label such as I1 counts that element's sites, in the structure's order.", "Our list of phases has no other structure of this formula, so none was compared.", "The gap of a halide in r²SCAN+rVV10 is typically 25 to 35% too narrow, by our tests.", "With spin–orbit coupling a gap in r²SCAN+rVV10 is usually too narrow, so it needn't be nearer the real one than the gap without."], "structure": {"cell": {"a": 19.374, "b": 4.664, "c": 8.842, "beta": 98.1}, "sites": [["Sr", "4i", 0.334, 0, 0.6726], ["Sn", "2a", 0, 0, 0], ["I", "4i", 0.166, 0, 0.0682], ["I", "4i", 0.1635, 0, 0.5857], ["I", "4i", 0.4958, 0, 0.2477]], "relaxed_in": "r²SCAN+rVV10", "before_relaxation": {"source": "a guess, made by putting other elements into another crystal's structure, and relaxing or resizing it with learned potentials", "space_group": "C2/m", "cell": {"a": 20.027, "b": 4.68, "c": 9.172, "beta": 101.5}, "sites": [["Sr", "4i", 0.3356, 0, 0.6692], ["Sn", "2a", 0, 0, 0], ["I", "4i", 0.1634, 0, 0.0803], ["I", "4i", 0.1678, 0, 0.582], ["I", "4i", 0.4974, 0, 0.241]]}}, "values": {"formation_energy_eV_per_atom": -1.458, "energy_above_hull_meV_per_atom": 12, "cohesive_energy_eV_per_atom": 3.24, "band_gap_eV": 2.6, "gap_is_direct": false, "least_direct_gap_eV": 2.77, "density_g_per_cm3": 4.43, "volume_Å3_per_atom": 43.95, "magnetic_order": "none", "formation_energy_with_spin_orbit_eV_per_atom": -1.439, "band_gap_with_spin_orbit_eV": 2.49, "least_direct_gap_with_spin_orbit_eV": 2.62, "dimensions_of_bonding": 2, "is_polar": false, "nearest_neighbours_Å": {"Sn–I": 3.19, "Sr–I": 3.27}, "neighbours": {"Sr": "6 I (5 at 3.27 and 1 at 3.28 Å) [SrI₆ octahedron, angles 87 to 94°]", "Sn": "6 I (2 at 3.19 and 4 at 3.21 Å) [SnI₆ octahedron, angles 87 to 93°]", "I1": "1 Sn at 3.19 Å and 2 Sr at 3.27 Å", "I2": "3 Sr (2 at 3.27 and 1 at 3.28 Å)", "I3": "2 Sn at 3.21 Å and 1 Sr at 3.27 Å"}, "lowest_mixture_of_other_formulas": [{"formula": "SrI2", "space_group": "Pnma", "share_of_atoms": 0.667, "formation_energy_eV_per_atom": -1.944, "structure_is_from": "the Materials Project"}, {"formula": "SnI2", "space_group": "P3m1", "share_of_atoms": 0.333, "formation_energy_eV_per_atom": -0.523, "structure_is_by_analogy": true}], "energy_above_that_mixture_meV_per_atom": 12}, "notes_on_the_results": {"notes": ["Through its 6 I, Sr shares edges with 4 Sr and 2 Sn. Through its 6 I, Sn shares edges with 4 Sr and 2 Sn.", "The strongest bonds, judged by their lengths, form layers, and the shortest contact between those is I–I at 4.26 Å.", "The formation energy is relative to fcc Sr (ferromagnetic in r²SCAN+rVV10, unlike the real metal; the moments lower that metal by about 8 meV per Sr atom), grey Sn and solid I₂.", "No moments survive from a start with parallel spins.", "The band gap is indirect, from a point near k = (1, 0.21, −0.5) to the zone-boundary point k = (1, 0, −0.5). At their nearest, the two edges' k-points lie 0.28 Å⁻¹ apart. The least direct gap lies at the zone-boundary point k = (1, 0, −0.5). Here k is in the reciprocal axes of the conventional cell."]}, "run_times": {"relaxation_and_ground_state": ["The learned potential PET-MAD, first guess at the structure, which DFT may not use (9 atoms): 15 s on 4 vCPUs (AMD EPYC).", "Our DFT code, r²SCAN+rVV10 single point, 2 runs (9 atoms, 25 k-points): 9 s and 23 s (spin-polarised) on 4 vCPUs (Intel Xeon).", "Our DFT code, r²SCAN+rVV10 relaxation, 2 runs (9 atoms): 11 s (25 k-points, 6 steps) and 34 s (120 k-points, 2 steps) on 16 vCPUs (Intel Xeon).", "Our DFT code, r²SCAN+rVV10 single point with band energies, 2 runs (9 atoms, 25 k-points): 9 s (bands at 47 k-points) and 20 s (bands at 80 k-points) on 16 vCPUs (Intel Xeon).", "Our DFT code, r²SCAN+rVV10 single point with band energies (9 atoms, 25 k-points, bands at 17 k-points): 14 s on 4 vCPUs (Intel Xeon).", "Our DFT code, r²SCAN+rVV10+SOC single point with band energies, 2 runs (9 atoms, 25 k-points): 16 s (with a search for the band edges over many further k-points) and 18 s (bands at 12 k-points) on 16 vCPUs.", "Together these used 33 vCPU-minutes."]}}